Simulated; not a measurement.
{"formula": "CsRbGeO2Se", "space_group": "C2/m", "property": "effective masses", "method": {"name": "r²SCAN+rVV10 without spin–orbit coupling or phonons, as the bare bands' conductivity masses, averaged over each edge's carriers at 300 K", "program": "The DFT code and BoltzTraP2 26.3.1", "known_error": "We have no test on bands as narrow as its holes', whose masses depend strongly on the functional, and whose real carriers often hop as small polarons, while in our tests the electrons' masses of 12 semiconductors were 8% off HSE06's."}, "notes": ["A carrier's mass is the harmonic mean over directions.", "The distance to the next band is the least at one k-point, among the states within 0.1 eV of the edge.", "Coordinates of k are in the reciprocal axes of the conventional cell.", "The remaining notes are on the crystal's structure and ground state.", "The gap in r²SCAN+rVV10 is typically 20 to 30% too narrow, by our tests."], "values": {"electron_mass_mₑ": 0.41, "electron_masses_by_direction_mₑ": {"at 16° from the normal to the bc plane": 0.3, "along b": 0.49, "at 16° from c": 0.5}, "electron_density_of_states_mass_mₑ": 0.41, "effective_density_of_conduction_states_at_300_K_per_cm3": 6.5e+18, "conduction_bottom_at": "Γ", "distance_to_the_next_conduction_band_eV": 1.7, "hole_mass_mₑ": 4.5, "hole_masses_by_direction_mₑ": {"at 6° from the normal to the ab plane": 2.3, "along b": 8.1, "at 6° from a": 9.1}, "hole_density_of_states_mass_mₑ": 6.8, "effective_density_of_valence_states_at_300_K_per_cm3": 4.5e+20, "valence_top_at": "near k = (0, 0.22, 0)", "distance_to_the_next_valence_band_eV": 0.01}, "structure": {"cell": {"a": 13.163, "b": 6.822, "c": 8.582, "beta": 124.9}, "sites": [["Cs", "4i", 0.098, 0, 0.3095], ["Rb", "4i", 0.3666, 0, 0.2661], ["Ge", "4i", 0.392, 0, 0.8272], ["O", "4g", 0, 0.3148, 0], ["O", "4i", 0.3875, 0, 0.6235], ["Se", "4i", 0.2042, 0, 0.7881]], "relaxed_in": "r²SCAN+rVV10", "starting_structure": "a calculated one from the Open Quantum Materials Database"}, "ground_state": {"method": "r²SCAN+rVV10", "program": "dft", "energy_above_hull_meV_per_atom": 49, "magnetic_order": "none"}, "run_times": {"this_property": ["r²SCAN+rVV10 single point with band energies, 6 runs (12 atoms, 36 k-points): from 5 s (bands at 55 k-points) to 30 s (bands at 320 k-points) on 16 vCPUs, summing to 98 s.", "r²SCAN+rVV10 single point with band energies (12 atoms, 36 k-points, bands at 1 k-point): 12 s on 4 vCPUs (Intel Xeon).", "BoltzTraP2, band interpolation and Boltzmann transport (12 atoms, 5 bands, 679 irreducible k-points): 24 s on 4 vCPUs (Intel Xeon).", "Together these used 29 vCPU-minutes."]}}